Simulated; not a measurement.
{"formula": "V4C3", "space_group": "R-3m", "property": "electric field gradients and quadrupole couplings", "method": {"name": "r²SCAN", "program": "dft", "known_error": "In our tests on 74 crystals, 83 quadrupole couplings of various elements lay typically 10% from the measured ones, and within 25% four times in five, though small ones can be far off."}, "notes": ["The gradients are for atoms at rest. Vzz is the tensor's principal value of largest size. A coupling is the size of eQVzz/h, for the isotope's tabulated quadrupole moment Q (Stone, IAEA, INDC(NDS)-0833, 2021). A site's number counts its element's sites in the structure's order."], "caution": "Some of these results are doubtful; see the notes after them.", "values": {"sites": {"V1": {"Vzz_1e21_V_per_m2": -0.56, "asymmetry": 0.0, "Vzz_axis": "along c", "isotope": "51V", "quadrupole_coupling_size_MHz": 0.705, "highest_NQR_line_MHz": 0.151}, "V2": {"Vzz_1e21_V_per_m2": -1.1, "asymmetry": 0.0, "Vzz_axis": "along c", "isotope": "51V", "quadrupole_coupling_size_MHz": 1.39, "highest_NQR_line_MHz": 0.297}, "C1": {"Vzz_1e21_V_per_m2": -0.36, "asymmetry": 0.0}, "C2": {"Vzz_1e21_V_per_m2": 0.11, "asymmetry": 0.0}}}, "structure": {"cell": {"a": 2.908, "c": 27.858}, "sites": [["V", "6c", 0, 0, 0.1264], ["V", "6c", 0, 0, 0.2892], ["C", "3a", 0, 0, 0], ["C", "6c", 0, 0, 0.4214]], "relaxed_in": "r²SCAN", "starting_structure": "a calculated one from the Open Quantum Materials Database"}, "ground_state": {"method": "r²SCAN", "program": "dft", "energy_above_hull_meV_per_atom": 60, "magnetic_order": "none"}, "notes_on_the_results": {"notes": ["By Löwdin's projections, V1's d orbitals hold 3.86 electrons, and dxy + dx²−y² − (dxz + dyz)/2 − dz² is −0.07, with z along the axis of Vzz; V2's d orbitals hold 3.79 electrons, and dxy + dx²−y² − (dxz + dyz)/2 − dz² is −0.04, with z along the axis of Vzz. These counts move charge from anions to cations, so they compare only between sites with like neighbours, and to about 0.03 electron. A positive imbalance makes Vzz more positive, but uneven p orbitals, which aren't counted, often outweigh it.", "At C1 and C2, a coarser mesh of k-points may change the gradient by up to a quarter, or by 0.04 × 10²¹ V/m² where it is small."]}, "run_times": {"this_property": ["r²SCAN single point with electric field gradients (7 atoms, 5,488 k-points): 8 s on 16 vCPUs (AMD EPYC).", "r²SCAN single point with electric field gradients (7 atoms, 3,125 k-points): 15 s on 4 vCPUs (AMD EPYC).", "r²SCAN single point (7 atoms, 1,568 k-points): 10 s on 4 vCPUs (AMD EPYC).", "Together these used 3.8 vCPU-minutes."]}}